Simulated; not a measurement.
{"material": "amorphous Hf₇₂Si₂₈ oxynitride with 50% N", "nominal_atomic_percent": {"Hf": 27.69, "N": 30.77, "O": 30.77, "Si": 10.77}, "how_its_cells_were_made": "The learned potential PET-MAD-S 1.6 cooled 6 melts of about 99 atoms (starting temperature 4300 to 4500 K) at 94 to 99 K/ps, with its pressure corrected to DFT's, to 45% of their starting temperature, and then to 300 K in a few ps. VASP, in r²SCAN+rVV10 without spin, then relaxed each glass's atoms and volume at 0 K. Springs kept the hot anions from pairing. So fast a quench leaves more disorder than a real glass has, and the composition may really crystallise or unmix.", "cell": "Number 1 of 6. One cell's values scatter about the glass's.", "atoms_in_the_cell": {"Hf": 29, "N": 32, "O": 32, "Si": 11}, "structure": {"method": "A learned potential's quench, last relaxed in r²SCAN+rVV10 by our DFT code.", "cubic_cell_side_angstrom": 10.795, "positions_angstrom": {"Hf": [[5.33, 8.66, 3.95], [6.74, 7.88, 7.95], [2.23, 7.41, 9.77], [1.87, 3.27, 5.14], [4.61, 1.77, 4.16], [1.86, 8.87, 4.79], [7.73, 1.82, 10.17], [1.44, 4.84, 8.0], [7.14, 0.02, 5.4], [6.31, 5.24, 4.12], [0.26, 8.61, 2.26], [10.35, 2.12, 8.09], [3.99, 6.34, 6.3], [1.83, 2.08, 10.3], [7.76, 2.61, 2.6], [3.22, 9.83, 1.23], [9.92, 6.96, 8.94], [8.2, 9.78, 2.0], [9.86, 9.95, 10.31], [10.41, 4.29, 0.11], [4.42, 2.13, 7.71], [3.17, 6.91, 2.63], [8.72, 6.58, 1.66], [1.71, 10.44, 8.37], [9.67, 9.41, 7.19], [8.42, 7.77, 4.94], [5.14, 4.1, 1.21], [0.92, 0.96, 2.5], [5.55, 7.38, 0.47]], "N": [[0.2, 0.44, 7.06], [6.47, 7.15, 4.65], [7.64, 9.22, 6.53], [3.64, 7.55, 4.55], [2.74, 2.4, 3.38], [10.18, 10.52, 1.88], [4.97, 10.74, 7.98], [3.13, 9.42, 9.82], [0.76, 5.96, 9.78], [8.43, 5.46, 5.29], [1.97, 9.9, 3.06], [0.8, 2.96, 1.42], [7.89, 5.94, 8.11], [3.89, 6.23, 10.49], [4.62, 8.42, 1.98], [5.75, 3.25, 3.05], [4.94, 10.44, 5.06], [8.12, 4.91, 2.76], [2.31, 5.0, 2.75], [10.72, 9.49, 5.16], [6.29, 1.88, 6.04], [8.89, 5.87, 10.53], [7.0, 0.68, 2.5], [6.17, 5.0, 10.29], [9.29, 7.95, 3.07], [0.24, 0.77, 9.67], [0.39, 8.78, 8.76], [5.8, 8.52, 9.6], [8.05, 10.74, 0.03], [2.84, 1.43, 8.7], [0.65, 3.43, 9.35], [1.2, 7.22, 3.62]], "O": [[0.57, 1.48, 4.49], [2.04, 8.01, 1.1], [4.43, 0.6, 2.37], [7.3, 7.97, 1.28], [0.76, 3.11, 6.78], [10.66, 5.71, 1.77], [5.05, 10.71, 0.13], [6.34, 2.64, 8.56], [2.13, 0.65, 0.91], [10.32, 5.31, 7.49], [5.29, 6.18, 7.98], [2.37, 5.0, 6.02], [8.93, 2.89, 4.14], [3.84, 4.1, 8.59], [2.74, 9.75, 6.58], [8.55, 3.44, 6.96], [8.77, 2.73, 0.9], [9.65, 7.51, 6.66], [5.15, 5.8, 2.32], [3.37, 3.31, 0.81], [8.36, 1.27, 8.12], [2.62, 6.65, 7.9], [8.69, 3.62, 9.46], [3.49, 2.28, 5.89], [8.99, 0.67, 5.39], [7.35, 9.42, 3.9], [5.02, 4.82, 5.52], [0.02, 4.65, 4.16], [10.04, 8.2, 0.51], [4.95, 8.32, 6.8], [8.62, 8.67, 8.93], [6.03, 2.21, 0.55]], "Si": [[4.76, 9.87, 9.45], [9.14, 4.5, 4.1], [7.34, 2.34, 7.26], [5.71, 0.79, 1.39], [4.71, 5.34, 9.27], [7.77, 5.03, 9.59], [8.78, 5.1, 6.91], [2.29, 3.43, 2.1], [0.8, 5.67, 3.12], [10.59, 0.38, 5.4], [4.42, 9.87, 6.61]]}}, "density": {"method": "The volume that VASP's r²SCAN+rVV10 gave after the learned potential's quench.", "known_error": "It was 4% from the measured density (root mean square) in 45 oxide glasses and dense films.", "g_per_cm3": 8.51}, "thermal_conductivity": {"method": "Calculated by the harmonic theory of Allen and Feldman, in r²SCAN+rVV10 without spin, by our plane-wave PAW DFT code. That relaxed the cell's atoms again at its volume, to 0.003 eV/Å, and found its force constants by perturbation theory, at 500 eV and Γ. They were interpolated to 4×4×4 wavevectors, with the long-ranged forces of the Born charges. A mode's diffusivity sums its couplings to the others by the heat flux, and we gave that sum's delta function a Gaussian's standard deviation of 1.3 meV, which is four spacings of the lower half of the modes. The modes have Bose–Einstein statistics, and the structure is frozen at every temperature. Anharmonicity, the long free paths of sound waves, any electrons' heat and a film's interfaces are left out.", "known_error": "It usually reads low, and it failed its check on films. For about 55 bulk oxide glasses at room temperature, it gave a median 0.8 of the measured value, and 0.65 to 1.1 for eight in ten. About a quarter of those were measured as diffusivities, which we multiplied by our own heat capacities. For 19 oxide and nitride films the median was 0.8 too, but that range was 0.5 to 1.6, and it predicted the changes between one laboratory's films no better than assuming none. In–Zn and In–Ga–Zn oxides read 0.45 to 0.75, and no oxide of Hf or Zr could be checked. Other temperatures are nearly unchecked, and the cold values can be much lower still, as Si₃N₄'s was at 100 K.", "at_300_k_w_per_m_k": 0.724, "along_x_y_and_z_at_300_k_w_per_m_k": [0.739, 0.716, 0.716], "by_temperature_w_per_m_k": {"100 K": 0.341, "150 K": 0.472, "200 K": 0.578, "250 K": 0.661, "300 K": 0.724, "400 K": 0.806, "500 K": 0.855, "600 K": 0.885}}, "dielectric_response": {"method": "Perturbation theory in r²SCAN+rVV10 by our DFT code, on a shifted 2×2×2 mesh, with the ions' part from the harmonic modes at Γ. One soft mode can dominate that part in a cell.", "known_error": "These weren't themselves checked against measurements. In 356 oxide cells both constants were a median 2% above those of a method in VASP, whose static constant erred by about 25% against measured oxides. That one was 1.6 to 1.8 times too high for five of nine films with much La or Zr, and only 0.4 to 0.6 of the four highest measured constants, those of Nb₂O₅, SrTa₂O₆, LaLuO₃ and a bismuth borate.", "electronic_dielectric_constant": 5.4, "static_dielectric_constant": 21.3, "mean_born_charges_e": {"Hf": 4.83, "N": -3.08, "O": -2.49, "Si": 3.47}}, "run_times": ["r²SCAN+rVV10 relaxation, perturbation theory with a field and Allen–Feldman sums in our DFT code (104 atoms): 1,046 s on 16 vCPUs (AMD EPYC)."]}